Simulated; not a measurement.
{"conductor": "NiAl (CsCl type)", "boundary": "Σ5 (310)[001] symmetric tilt boundary", "disorientation_deg": 36.9, "guest": "Ag in place of Al", "series": ["The resistance that guests add to the Σ5 (310)[001] symmetric tilt boundary of NiAl (CsCl type)", "The resistance that Ag adds to conductors' grain boundaries"], "method": "Landauer transmission at zero bias between two semi-infinite perfect crystals, from plane-wave PAW DFT in our DFT code, in r²SCAN, PBEsol and LAK (the meta-GGA of Lebeda, Aschebrock and Kümmel), all on one structure. The junction's potential comes from a slab of 110 atoms, with about 15 Å or more of each crystal, k-points that span 38 Å or more, a Gaussian smearing of 0.1 eV and no search for lower electronic states. Each crystal's potential comes from a bulk run of its own. The plane waves fade out smoothly around 480 eV in r²SCAN, 360 eV in PBEsol and 570 eV in LAK. The conductance per area, G, is averaged over the electrons' energies at 300 K, with the atoms at rest, and is summed over 1,104 inequivalent k-points in r²SCAN, which the program refined. With G₁ and G₂ the perfect crystals' ballistic conductances, the specific resistance is 1/G − (1/G₁ + 1/G₂)/2, a formula that takes the arriving electrons' directions to be randomised. 1 fΩ m² is 10⁻¹⁵ Ω m². Those sizes and methods are of the cell with 3.86 guests per nm². The clean boundary has the same cutoffs, in its own repeat.", "structure_found_by": "The clean boundary is flat, ordered and at 0 K. 664 trials on interatomic potentials, ranked by the learned potential PET-MAD, proposed its forms, at the crystal's own composition. r²SCAN relaxed the best in a periodic bicrystal, whose boundaries are about 13 Å apart, and this is the lowest that ended soundly, or the simplest that ties with it. It was then set between two perfect crystals at r²SCAN's lattice, which were held at the offset of that bicrystal's grains, and r²SCAN relaxed the 19 Å between them again, in a slab with about 7 Å or more of each. At 1.29 guests per nm², a learned potential proposed the guest's sites, r²SCAN relaxed 4 of them, and the lowest sound one was taken. Each denser cell starts from that site in a smaller repeat, with no new search, so it needn't be the lowest form at its coverage, and whether it would form wasn't calculated. Every cell was relaxed as a bicrystal with guests at one of its two boundaries, whose grains could part and slide, and then between perfect crystals as the clean one was. The guests are an ordered array, and not a random one. The dilute guest had no moment over 0.1 μB, so no cell has spin.", "tests": "On 15 ordered grain boundaries in 11 conductors, 25 Å of each crystal in the slab changed the resistance by at most 0.5%. Relaxing a region about 10 Å thicker around each of those boundaries changed its resistance by at most 2%. As a second code, SIESTA with TBtrans repeated 200 of our smaller ordered boundaries in PBEsol, on the same structures and by the same formula. Of those, 95 had a guest, and 183 were drawn at random. It gave no result on 2 more. Our DFT code's whole resistance differed from SIESTA's by a median 1.3%, and by at most 20%. In seven null tests, in which the guest was the host's own atom in a shaken supercell, the resistance came within 1.5% of the clean boundary's, and our margin for a real change is twice that. Without the refined run, what the guests add in the main method moved by a median 0.2% of the clean boundary's resistance, and by at most 3%, in 51 cells of 19 cases. A null test at copper's coherent twin was then 3.6% off, so without that run the margin is 7% at a boundary that reflects under a tenth.", "lab_check": "We found no usable measurement of what a known amount of an impurity adds to a boundary's resistance. On elemental metals' clean boundaries this method missed its lab check, as in earlier studies, since real polycrystals resisted up to several times as much.", "the_dilute_site": {"about": "In r²SCAN, PBEsol and RPBE, on r²SCAN's structures, scaled to each method's lattice, at a fixed length and at 0 K. A negative energy favours the boundary over the guest's lowest such site in the bulk. In 20 tests, twice the area moved such an energy by about 0.04 eV on average (3 to 6% of the mean size), and by 0.2 eV at most. The lab check above isn't of these energies.", "sort": "in place of Al", "distance_from_the_boundary's_plane_A": 1.19, "segregation_energy_eV": {"r²SCAN": -0.7, "PBEsol": -0.66, "RPBE": -0.61}}, "by_coverage": [{"guests_per_nm2": 1.29, "guests'_spacing_along_their_rows_and_between_those_A": [8.6, 9.0], "doubts": ["Some of these results are doubtful; see the notes after them."], "results": {"r²SCAN": {"specific_resistance_fOhm_m2": 0.579, "conductance_per_fOhm_m2": 0.6339, "perfect_crystal's_ballistic_conductance_per_fOhm_m2": 1.0, "percent_of_channels_reflected": 36.7, "program's_estimate_of_the_k_sum's_error_in_the_conductance_percent": 0.8}, "PBEsol": {"specific_resistance_fOhm_m2": 0.563, "conductance_per_fOhm_m2": 0.6424, "perfect_crystal's_ballistic_conductance_per_fOhm_m2": 1.01, "percent_of_channels_reflected": 36.2, "program's_estimate_of_the_k_sum's_error_in_the_conductance_percent": 0.9}, "LAK": {"specific_resistance_fOhm_m2": 0.599, "conductance_per_fOhm_m2": 0.6248, "perfect_crystal's_ballistic_conductance_per_fOhm_m2": 0.998, "percent_of_channels_reflected": 37.4, "program's_estimate_of_the_k_sum's_error_in_the_conductance_percent": 0.8}}, "clean_boundary's_specific_resistance_fOhm_m2": {"r²SCAN": 0.575, "PBEsol": 0.556, "LAK": 0.595}, "added_resistance_fOhm_m2": {"r²SCAN": 0.004, "PBEsol": 0.007, "LAK": 0.004}, "added_as_percent_of_the_clean": {"r²SCAN": 1, "PBEsol": 1, "LAK": 1}, "agreement": "The change is within our margin of 3% in every method.", "in_r²SCAN": {"guest's_neighbours_within_1.25_times_its_shortest_bonds_A": {"Al": [2.45, 2.74, 2.75, 2.84, 2.84, 2.91], "Ni": [2.6, 2.6, 2.61, 2.61, 2.73, 2.73]}, "widening_over_the_clean_boundary_A": 0.02, "grains'_slide_from_the_start_A": 0.09, "largest_change_in_a_distance_under_3.5_A_from_the_start_A": 0.05, "guest's_Bader_charge_e": "left out, as the program doubted its basins"}, "notes_on_the_results": {"doubts": ["In r²SCAN and PBEsol and LAK this cell or the clean one lacks the second, refined self-consistent run, so their difference is less sure."]}}, {"guests_per_nm2": 3.86, "guests'_spacing_along_their_rows_and_between_those_A": [2.9, 9.0], "doubts": ["Some of these results are doubtful; see the notes after them."], "results": {"r²SCAN": {"specific_resistance_fOhm_m2": 0.688, "conductance_per_fOhm_m2": 0.5925, "perfect_crystal's_ballistic_conductance_per_fOhm_m2": 1.0, "percent_of_channels_reflected": 40.8, "program's_estimate_of_the_k_sum's_error_in_the_conductance_percent": 0.6}, "PBEsol": {"specific_resistance_fOhm_m2": 0.669, "conductance_per_fOhm_m2": 0.6015, "perfect_crystal's_ballistic_conductance_per_fOhm_m2": 1.01, "percent_of_channels_reflected": 40.2, "program's_estimate_of_the_k_sum's_error_in_the_conductance_percent": 0.6}, "LAK": {"specific_resistance_fOhm_m2": 0.715, "conductance_per_fOhm_m2": 0.5823, "perfect_crystal's_ballistic_conductance_per_fOhm_m2": 0.997, "percent_of_channels_reflected": 41.6, "program's_estimate_of_the_k_sum's_error_in_the_conductance_percent": 0.6}}, "clean_boundary's_specific_resistance_fOhm_m2": {"r²SCAN": 0.575, "PBEsol": 0.556, "LAK": 0.595}, "added_resistance_fOhm_m2": {"r²SCAN": 0.113, "PBEsol": 0.113, "LAK": 0.12}, "added_as_percent_of_the_clean": {"r²SCAN": 20, "PBEsol": 20, "LAK": 20}, "agreement": "All 3 methods with a value have it raise the resistance, by 20%.", "in_r²SCAN": {"guest's_neighbours_within_1.25_times_its_shortest_bonds_A": {"Al": [2.44, 2.72, 2.84, 2.84], "Ni": [2.63, 2.63, 2.66, 2.66, 2.9, 2.9], "Ag": [2.86, 2.86]}, "widening_over_the_clean_boundary_A": 0.06, "grains'_slide_from_the_start_A": 0.37, "largest_change_in_a_distance_under_3.5_A_from_the_start_A": 0.28, "guest's_Bader_charge_e": -0.54}, "notes_on_the_results": {"doubts": ["From its start at the searched site the grains slid by 0.4 Å, and neighbours' distances changed by up to 0.3 Å. So the boundary has changed its form, and the added resistance includes that.", "In r²SCAN and PBEsol and LAK this cell or the clean one lacks the second, refined self-consistent run, so their difference is less sure."]}}], "the_boundary": {"about": "In r²SCAN, for the clean boundary in the periodic bicrystal. A bond joins unlike atoms within 3.1 Å. An atom is disturbed if its neighbours lie, as a root mean square, over a tenth of the shortest bond from their places in either grain.", "lattice_constants_A": [2.864, 2.864, 2.864], "energy_J_m2": 1.22, "excess_volume_A3_per_A2": 0.39, "repeat's_area_A2": 25.9, "the_boundary's_plane_is": "a mirror", "disturbed_atoms_per_nm2": 38.6, "net_bonds_missing_per_nm2": 15.4, "shortest_distances_A": {"bicrystal": {"Al–Al": 2.55, "Al–Ni": 2.41, "Ni–Ni": 2.36}, "bulk": {"Al–Al": 2.86, "Al–Ni": 2.48, "Ni–Ni": 2.86}}}, "structure_at_3.86_guests_per_nm2": {"guest's_place_among_the_atoms_between_counted_from_0": 18, "repeat_in_the_plane_A": [[2.8638, 0.0, 0.0], [0.0, 9.056, 0.0]], "lower_crystal": {"fills_the_heights_below_A": 3.359, "vectors_A": [[2.8638, 0.0, 0.0], [0.0, 9.056, 0.0], [0.0, -2.7168, 0.9056]], "atoms_A": [["Ni", 0.001, -0.035, 6.529], ["Al", 1.433, -0.941, 8.34]]}, "atoms_between_A": [["Al", 1.433, 3.585, 3.824], ["Ni", 0.001, 8.115, 3.794], ["Al", 1.433, 0.879, 4.71], ["Ni", 0.001, 5.396, 4.733], ["Al", 1.433, 7.214, 5.613], ["Ni", 0.001, 2.675, 5.654], ["Ni", 0.001, 9.044, 6.502], ["Al", 1.433, 4.483, 6.548], ["Ni", 0.001, 6.292, 7.42], ["Al", 1.433, 1.763, 7.469], ["Al", 1.433, 8.14, 8.279], ["Ni", 0.001, 3.566, 8.362], ["Al", 1.433, 5.396, 9.293], ["Ni", 0.001, 0.839, 9.325], ["Ni", 0.001, 7.306, 9.967], ["Al", 1.433, 2.634, 10.18], ["Ni", 0.001, 4.333, 11.046], ["Al", 1.433, 8.986, 11.221], ["Ag", 1.433, 6.374, 11.964], ["Ni", 0.001, 1.805, 11.962], ["Al", 1.433, 3.744, 13.047], ["Ni", 0.001, 8.52, 13.285], ["Ni", 0.001, 2.132, 14.325], ["Al", 1.433, 6.74, 14.38], ["Ni", 0.001, 4.8, 14.973], ["Al", 1.433, 0.341, 15.09], ["Al", 1.433, 3.079, 16.02], ["Ni", 0.001, 7.623, 16.111], ["Ni", 0.001, 1.264, 16.927], ["Al", 1.433, 5.738, 16.905], ["Ni", 0.001, 3.956, 17.85], ["Al", 1.433, 8.509, 17.873], ["Al", 1.433, 2.156, 18.753], ["Ni", 0.001, 6.668, 18.73], ["Ni", 0.001, 0.352, 19.657], ["Al", 1.433, 4.869, 19.658], ["Al", 1.433, 7.581, 20.558], ["Ni", 0.001, 3.053, 20.568], ["Al", 1.433, 1.239, 21.473], ["Ni", 0.001, 5.77, 21.474], ["Al", 1.433, 3.956, 22.375], ["Ni", 0.001, 8.479, 22.386]], "upper_crystal": {"fills_the_heights_above_A": 22.829, "vectors_A": [[-2.8638, 0.0, 0.0], [0.0, -9.056, 0.0], [0.0, 2.7168, 0.9056]], "atoms_A": [["Ni", 2.865, 3.956, 17.849], ["Al", 1.433, 4.862, 19.66]]}}, "run_times": ["r²SCAN relaxation between two leads, in our DFT code (74 atoms): 13 s on one H200.", "r²SCAN relaxation of a bicrystal and its third vector, in our DFT code (168 atoms): 221 s on 32 vCPUs (AMD EPYC 9755).", "r²SCAN relaxation of a bicrystal and its third vector, in our DFT code (168 atoms): 9 s on one H200.", "r²SCAN relaxation between two leads, in our DFT code, 2 runs (74 to 222 atoms): 128 to 641 s each on 32 vCPUs (AMD EPYC 9755).", "r²SCAN transmission in our DFT code (330 atoms): 420 s on one H100.", "PBEsol transmission in our DFT code (330 atoms): 367 s on one H100.", "LAK transmission in our DFT code (330 atoms): 474 s on one H100.", "r²SCAN transmission in our DFT code, 2 runs (110 atoms): 701 to 1,854 s each on 32 vCPUs (AMD EPYC 9755, Intel Xeon).", "PBEsol transmission in our DFT code, 2 runs (110 atoms): 634 to 1,446 s each on 32 vCPUs (AMD EPYC 9755, Intel Xeon).", "LAK transmission in our DFT code, 2 runs (110 atoms): 536 to 2,163 s each on 32 vCPUs (AMD EPYC, Intel Xeon).", "r²SCAN relaxation of a bicrystal and its third vector, in our DFT code, 2 runs (56 atoms): 21 to 179 s each on 16 vCPUs (AMD EPYC, AMD EPYC 9755)."]}